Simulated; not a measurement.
{"formula": "Na2Mg2NiH6", "space_group": "Pnma", "property": "refractive index and optical absorption", "method": {"name": "r²SCAN by independent particles, moved to HSE06's gap, without excitons, local fields, phonons or spin–orbit coupling", "program": "dft", "known_error": "In our tests on 54 crystals with direct gaps over 1.2 eV, it missed the refractive index measured below the gap by 3% on average, while Abbe numbers were about a quarter too high, and absorption near the edge was often only half the measured."}, "notes": ["The onsets share the error of HSE06's gap. In our tests on eight compounds of Cr, Fe, Co or Ni without moments, HSE06's gap was always wider than the measured one, by 0.5 to 2.3 eV, about as much as it lay above plain r²SCAN's.", "Coordinates of k are in the reciprocal axes of the conventional cell.", "The remaining notes are on the crystal's structure and ground state.", "The gap in r²SCAN is typically 20 to 30% too narrow, by our tests."], "values": {"refractive_index_at_long_wavelengths": 2.1, "electronic_permittivity": 4.4, "refractive_index_at_589_nm": 2.27, "refractive_index_at_589_nm_by_polarisation": {"along a": 2.24, "along b": 2.44, "along c": 2.1}, "birefringence_at_long_wavelengths": 0.225, "birefringence_at_589_nm": 0.337, "abbe_number": null, "onset_of_direct_absorption_at_1_per_μm_eV": 2.92, "onset_above_band_gap_eV": 0.32, "onset_of_direct_absorption_at_10_per_μm_eV": 3.07, "direct_absorption_at_589_nm_per_μm": 0, "efficiency_of_an_ideal_solar_cell_0.5_μm_thick_by_direct_absorption_percent": 6.2}, "structure": {"cell": {"a": 11.311, "b": 8.36, "c": 5.345}, "sites": [["Na", "4c", 0.1063, 0.25, 0.0447], ["Na", "4c", 0.3287, 0.25, 0.5648], ["Mg", "8d", 0.1272, 0.5077, 0.5635], ["Ni", "4c", 0.4998, 0.25, 0.9443], ["H", "4c", 0.132, 0.25, 0.4731], ["H", "4c", 0.4088, 0.25, 0.1653], ["H", "8d", 0.0217, 0.6035, 0.2664], ["H", "8d", 0.2234, 0.4843, 0.8711]], "relaxed_in": "r²SCAN", "starting_structure": "a measured one from the Crystallography Open Database"}, "ground_state": {"method": "r²SCAN", "program": "dft", "energy_above_hull_meV_per_atom": 0, "magnetic_order": "none"}, "notes_on_the_results": {"notes": ["Every transition is moved up by 0.64 eV, which makes the least direct gap 2.61 eV, as in HSE06. That is also its band gap, to within 0.02 eV.", "The transition across r²SCAN's least direct gap, at a point near k = (0, 0, 0.1), is weak: its Kane energy 2|p|²/m is 0.09 eV, as a mean over polarisations (0.00 along a, 0.26 along b and 0.00 along c). The first transition at that point whose mean Kane energy is 1 eV or more lies 0.83 eV higher.", "Direct absorption that is under 1 per μm, but can still matter in a thick piece, begins at the least direct gap of 2.61 eV.", "Some polarisation reaches 1 per μm at 2.76 eV, and at 3.14 eV all of them do, a spread of 0.38 eV. By axis, it is first reached at 3.14 eV along a, 2.76 eV along b and 3.04 eV along c.", "Up to 10 eV, the mean ε₂, smoothed, has peaks of 6.2 at 4.1 eV and 5.8 at 7.9 eV.", "The mean index rises by 0.1749 from 656 to 486 nm, for an Abbe number of 7.2, which doesn't count, since the crystal absorbs at or near those wavelengths.", "Sunlight (AM1.5G) offers 5.0 mA/cm² above the band gap of 2.60 eV, of which a film 500 nm thick on a mirror, with no reflection at its front, absorbs 3.0. With only the radiative loss of a perfect absorber with that gap, a film's efficiency would be 6.2%."]}, "run_times": {"this_property": ["HSE06 single point with band energies (44 atoms, 30 k-points, bands at 6 k-points): 54 s on 32 vCPUs (AMD EPYC).", "r²SCAN single point with independent-particle optics (44 atoms, 36 k-points, 136 empty bands): 17 min on 4 vCPUs (AMD EPYC).", "r²SCAN single point with independent-particle optics (44 atoms, 36 k-points, 1 k-point for the optics, 79 empty bands): 23 s on 16 vCPUs (AMD EPYC).", "Together these used 1.7 vCPU-hours."]}}